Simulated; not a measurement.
{"formula": "C3H2AgN3O2", "space_group": "P2_1/c", "property": "effective masses", "method": {"name": "r²SCAN+rVV10 without spin–orbit coupling or phonons, as the bare bands' conductivity masses, averaged over each edge's carriers at 300 K", "program": "The DFT code and BoltzTraP2 26.3.1"}, "notes": ["The layers lie in the bc plane.", "A carrier's mass is the harmonic mean over directions.", "The distance to the next band is the least at one k-point, among the states within 0.1 eV of the edge.", "Values are capped at 50 mₑ. A heavier mass is only rough, and the interpolation's noise can make it far too light.", "Coordinates of k are in the reciprocal axes of the conventional cell.", "The remaining notes are on the crystal's structure and ground state.", "r²SCAN+rVV10 puts Cu's and Ag's filled d levels too high, so such a compound's gap is typically 0.6 to 1.1 eV too narrow, and can close."], "caution": "Some of these results are doubtful; see the notes after them.", "structure": {"cell": {"a": 11.716, "b": 6.767, "c": 6.141, "beta": 95.77}, "sites": [["Ag", "4e", 0.0307, 0.2347, 0.401], ["C", "4e", 0.2172, 0.5677, 0.6811], ["C", "4e", 0.2402, 0.7172, 0.1876], ["C", "4e", 0.3521, 0.6375, 0.2141], ["O", "4e", 0.1155, 0.5085, 0.6539], ["O", "4e", 0.1661, 0.0889, 0.6735], ["N", "4e", 0.1497, 0.5997, 0.1676], ["N", "4e", 0.3054, 0.0557, 0.2049], ["N", "4e", 0.4423, 0.5659, 0.2356], ["H", "4e", 0.2875, 0.203, 0.1998], ["H", "4e", 0.3892, 0.0135, 0.2257]], "relaxed_in": "r²SCAN+rVV10", "starting_structure": "a measured one from the Crystallography Open Database"}, "values": {"electron_mass_mₑ": 3.5, "electron_masses_by_direction_mₑ": {"at 18° from c": 2.2, "along b": 4.2, "at 18° from the normal to the bc plane": 6.3}, "electron_mass_within_layers_mₑ": 3.0, "electron_density_of_states_mass_mₑ": 3.5, "effective_density_of_conduction_states_at_300_K_per_cm3": 1.6e+20, "conduction_bottom_at": "Γ", "distance_to_the_next_conduction_band_eV": 0.12, "hole_mass_mₑ": 11, "hole_masses_by_direction_mₑ": {"along b": 5.7, "along c": 9.6, "normal to the bc plane": "over 50"}, "hole_mass_within_layers_mₑ": 7.2, "hole_density_of_states_mass_mₑ": 12, "effective_density_of_valence_states_at_300_K_per_cm3": 1e+21, "valence_top_at": "near k = (0.25, 0, −0.23)", "distance_to_the_next_valence_band_eV": 0.0}, "ground_state": {"method": "r²SCAN+rVV10", "program": "dft", "energy_above_hull_meV_per_atom": 408, "magnetic_order": "none"}, "notes_on_the_results": {"notes": ["Holes, whose edge lies at a point near k = (0.25, 0, −0.23): 5.70 mₑ along b, 9.62 along c and 280 normal to the bc plane, with a harmonic mean of 10.6. Within the layers the mass runs from 5.70 mₑ along b to 9.62 along c, with a harmonic mean of 7.16. Their density-of-states mass, with all bands and valleys, is 11.9 mₑ. At the edge's own wavevector, the next band lies 0.15 eV lower. Among the states within 0.1 eV of the edge, that vertical distance falls to zero.", "The gap of these bands, 1.52 eV, is well under HSE06's with spin–orbit coupling, 2.72, so their edges may be other states than the real ones, or have other shapes."], "on_the_method": {"known_error": "We have no test on bands as narrow as its electrons' and holes', whose masses depend strongly on the functional, and whose real carriers often hop as small polarons."}}, "run_times": {"this_property": ["r²SCAN+rVV10 single point with band energies, 6 runs (44 atoms, 24 k-points): from 8 s (bands at 1 k-point) to 44 s (bands at 320 k-points) on 16 vCPUs (AMD EPYC), summing to 2.8 min.", "BoltzTraP2, band interpolation and Boltzmann transport (44 atoms, 8 bands, 366 irreducible k-points): 4 s on 4 vCPUs (AMD EPYC).", "Together these used 45 vCPU-minutes."]}}